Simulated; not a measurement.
{"formula": "Sc3ZrN3", "space_group": "I-43m", "property": "relaxed structure and formation energy", "method": {"name": "r²SCAN", "program": "dft", "known_error": "On compounds other than oxides and halides in our tests, it missed measured formation enthalpies by 0.06 eV per atom and volumes by 1.6% on average. Its competing phases and elements may have used one too. Put on one zero, their energies agreed within 0.13 meV per atom in nine of ten, but about one magnetic run in fifty ended in another state."}, "notes": ["A learned potential took the relaxation's first steps, and DFT finished it. No distortion of lower symmetry was looked for, except any that an order of spins or orbitals brings, so the crystal may be unstable against one.", "The hull is built from a list of measured and predicted phases of these elements, in the same method. Most of those were relaxed by a learned potential and then loosely by DFT, which in a few left the potential's cell as it was.", "In our tests the cohesive energies of 22 transition metals missed by 0.4 eV per atom on average, and a compound carries its elements' errors in proportion.", "The states at the Fermi level are averaged over about 0.1 eV.", "The formation energy is relative to hcp Sc (ferromagnetic in r²SCAN, unlike the real metal; the moments lower it by about 40 meV per atom), ω-Zr (lower in r²SCAN than its usual form) and N₂ molecules.", "Our list of phases has no other structure of this formula, so none was compared."], "structure": {"cell": {"a": 9.076}, "sites": [["Sc", "24g", 0.1254, 0.1254, 0.3859], ["Zr", "8c", 0.3688, 0.3688, 0.3688], ["N", "24g", 0.1253, 0.1253, 0.6272]], "relaxed_in": "r²SCAN", "before_relaxation": {"source": "a calculated one from the Alexandria database", "space_group": "I-43m", "cell": {"a": 9.118}, "sites": [["Sc", "24g", 0.1254, 0.1254, 0.3862], ["Zr", "8c", 0.3688, 0.3688, 0.3688], ["N", "24g", 0.1252, 0.1252, 0.627]]}}, "values": {"formation_energy_eV_per_atom": -1.826, "energy_above_hull_meV_per_atom": 51, "cohesive_energy_eV_per_atom": 6.42, "band_gap_eV": 0.0, "states_at_fermi_level_per_eV_per_atom": 0.35, "unenhanced_sommerfeld_coefficient_mJ_per_K2_per_mol_of_atoms": 0.83, "density_g_per_cm3": 4.76, "volume_Å3_per_atom": 13.35, "magnetic_order": "none", "dimensions_of_bonding": 3, "is_polar": false, "nearest_neighbours_Å": {"Sc–N": 2.19, "Zr–N": 2.19}, "neighbours": {"Sc": "5 N (1 at 2.19, 2 at 2.27 and 2 at 2.28 Å), 9 Sc at 3.08 to 3.34 Å and 3 Zr (1 at 3.13 and 2 at 3.28 Å)", "Zr": "3 N at 2.19 Å, 9 Sc (3 at 3.13 and 6 at 3.28 Å) and 3 Zr at 3.37 Å", "N": "5 Sc (1 at 2.19, 2 at 2.27 and 2 at 2.28 Å) and 1 Zr at 2.19 Å"}, "lowest_mixture_of_other_formulas": [{"formula": "Sc5ZrN6", "space_group": "C2/m", "share_of_atoms": 0.535, "formation_energy_eV_per_atom": -2.178, "structure_is_from": "Alexandria"}, {"formula": "Sc6N5", "space_group": "C2/m", "share_of_atoms": 0.355, "formation_energy_eV_per_atom": -2.002, "structure_is_from": "Alexandria"}, {"formula": "ScZr8", "space_group": "P6/mmm", "share_of_atoms": 0.111, "formation_energy_eV_per_atom": -0.02, "structure_is_by_analogy": true}], "energy_above_that_mixture_meV_per_atom": 51}, "notes_on_the_results": {"notes": ["No lower state came from starting with parallel or opposed spins."]}, "run_times": {"relaxation_and_ground_state": ["The learned potential PET-MAD, first guess at the structure, which DFT may not use (28 atoms): 9 s on 4 vCPUs (Intel Xeon).", "r²SCAN single point, 4 runs (28 atoms): from 19 s (5×5×5 k-mesh, light settings) to 36 s (3×3×3 k-mesh, spin-polarised) on 4 vCPUs (AMD EPYC), summing to 1.8 min.", "r²SCAN single point, 8 runs: from 15 s (28 atoms, 5×5×5 k-mesh, spin-polarised, light settings) to 1.7 min (56 atoms, 64 k-points, spin-polarised, light settings) on 16 vCPUs (AMD EPYC), summing to 5.4 min.", "r²SCAN relaxation (28 atoms, 5×5×5 k-mesh, 5 steps): 13 s on 16 vCPUs (AMD EPYC).", "r²SCAN single point with band energies (28 atoms, 5×5×5 k-mesh, bands at 39 k-points): 20 s on 16 vCPUs (AMD EPYC).", "Together these used 1.7 vCPU-hours."]}}